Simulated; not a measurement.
{"material": "amorphous SiO₂/largely crystalline HfO₂ with an oxide layer of 50% Ba and 50% Tl", "family": "dipole layers between amorphous silica and largely crystalline hafnia", "design": {"dopant": "Tl", "codopant": "Ba", "share": 50}, "added_cations_1e14_per_cm2": {"Ba": 3.63, "Tl": 3.63}, "method": "Learned potentials made this structure. NEP89 quenched the two films, and PET-MAD relaxed them, and then, with every mass set to 25 u, melted the middle of the stack at 5000 K, held it at 3200 K for 4.5 ps, cooled it to 1400 K in 9 ps and then to 100 K, and relaxed it. r²SCAN at 500 eV (PAW, Γ point, dipole correction) then relaxed it for up to 12 steps, towards 0.12 eV/Å. Atoms tagged 0 stayed where the potentials put them, and those tagged 2 moved as one body. The undoped stacks' and crystalline oxides' values were calculated beforehand in the DFT code, with the same PAW files. A threshold shift is the vacuum step of a blank, which is the same stack with a layer of HfO₂, less this stack's.", "check_against_measurements": "This method missed its check: for six elements, differences between mean shifts were 0.32 V off, where 0.25 was allowed and predicting no change gives 0.44. That supports a large change's direction, and not its size. The other quantities are unchecked. No measured shift was compared for Ba. No measured shift was compared for Tl.", "limits": "There is no silicon channel, gate metal or fixed charge, and the layer was put at the interface by hand. The potentials have no explicit long-range electrostatics. PET-MAD's energies favour large dipoles more than r²SCAN's do, so it probably exaggerates differences between layers. The slab's free faces can set its gap. The melt's height is fixed by an assumed volume for each oxide, which the added thickness mostly repeats.", "note": "This is one small glass. Its step scatters from glass to glass by 0.6 to 1.2 V, depending on the layer, so only the mean of many is a prediction. A state's shares are as the DFT code divides it among the atoms, and another division would give other shares.", "zero_of_the_shifts": "The blank only adds HfO₂ to HfO₂, which should shift nothing, yet its vacuum step lies 0.26 ± 0.05 V from that of the stack with no layer, for an unknown cause. So the zero of these shifts is unsure by about that much, and those from the blank were mostly more negative than the measured ones.", "threshold_shift_of_all_cells_V": {"mean": -1.198, "standard_error": 0.087, "cells": 123, "mean_from_the_stack_with_no_layer": -0.944}, "r2SCAN": {"vacuum_step_hafnia_less_silica_eV": -1.131, "slab_gap_eV": 3.334, "highest_filled_state_shares": {"O": 0.72, "Si": 0.04, "Hf": 0.0, "Ba": 0.01, "Tl": 0.23}, "lowest_empty_state_shares": {"O": 0.33, "Si": 0.01, "Hf": 0.22, "Ba": 0.02, "Tl": 0.42}, "threshold_shift_V": -0.362, "largest_force_left_eV_per_angstrom": 0.08, "dopants": {"Ba": {"effective_coordination_number": 5.12, "oxygen_bond_angstrom": 2.7, "share_of_its_oxygens_on_Si": 0.56, "share_of_its_oxygens_on_Hf": 0.5}, "Tl": {"effective_coordination_number": 4.05, "oxygen_bond_angstrom": 2.679, "share_of_its_oxygens_on_Si": 0.64, "share_of_its_oxygens_on_Hf": 0.36}}, "Si_O_Si_bridges": 43, "oxygens_on_one_Si": 10, "O_O_bonds": 0}, "HSE06_on_that_structure": {"vacuum_step_hafnia_less_silica_eV": -1.266, "slab_gap_eV": 4.085}, "structure_from_the_learned_potentials": {"cell_angstrom": [10.5, 10.5, 29.0], "elements": "O Si Si O O Si Si O O Si O O Si O O O O O Si O O O O O O O O O Si O O Si O O O Si Si O O O Si O O O Si O O Si O O Si Si Si O Si O O O O Si O O Si Si Si O Si Si O O O O Hf Hf O Hf Hf O O O Hf Hf O O O O O O O O O O Hf O O O Hf Hf Hf O O O O O O Hf O Hf O O O O O O O O O Hf Hf Hf O O O Hf O O O Hf O O Hf Hf Hf O O Hf O O Hf O O Hf O Hf O Ba Tl Tl Tl O Ba O O Tl O O Ba Ba", "tags": "10001011111010010011000010101010111011110000100001011100011010100010011012111211221212221212222112122111222112121122222121111112121121222211112211111111111111", "positions_angstrom": [[0.043, 7.024, 13.597], [2.773, 7.508, 5.91], [5.548, 6.995, 6.714], [3.584, 1.217, 7.655], [4.275, 0.489, 10.248], [3.217, 6.475, 8.42], [9.912, 6.619, 9.754], [5.952, 1.944, 11.931], [2.218, 2.178, 9.89], [5.546, 8.247, 12.42], [7.499, 2.573, 9.134], [2.497, 7.604, 7.509], [5.033, 0.654, 11.776], [8.548, 8.969, 5.752], [0.393, 4.509, 6.488], [9.335, 8.832, 11.661], [6.854, 7.806, 7.226], [10.115, 5.268, 8.851], [3.588, 1.691, 9.309], [3.978, 8.031, 12.055], [9.142, 8.653, 8.322], [6.147, 5.694, 5.952], [2.276, 0.732, 5.522], [8.913, 0.657, 7.289], [0.594, 4.152, 13.123], [10.33, 0.14, 5.145], [2.498, 3.197, 15.931], [8.212, 4.478, 7.196], [1.856, 4.612, 16.514], [4.796, 1.503, 5.372], [8.28, 6.646, 9.935], [2.027, 4.667, 6.442], [2.975, 6.682, 10.041], [1.042, 0.616, 17.849], [4.692, 2.858, 9.72], [0.05, 9.358, 8.743], [6.106, 3.483, 9.295], [5.922, 9.73, 11.822], [6.293, 7.138, 11.491], [1.484, 8.325, 11.789], [6.69, 4.342, 6.653], [7.545, 0.778, 5.028], [4.416, 7.71, 5.758], [2.776, 3.269, 6.032], [9.103, 10.352, 10.899], [5.593, 3.934, 7.795], [2.401, 5.958, 5.474], [9.656, 5.201, 7.304], [9.346, 6.672, 6.693], [9.112, 0.966, 11.976], [8.824, 0.057, 5.757], [1.0, 5.585, 13.63], [10.494, 7.756, 12.11], [10.426, 10.436, 9.895], [1.202, 10.078, 5.85], [2.55, 5.073, 7.93], [4.798, 6.534, 8.074], [0.47, 7.839, 9.337], [10.416, 6.355, 11.254], [6.364, 1.635, 5.786], [6.45, 4.767, 10.208], [6.475, 1.238, 7.368], [7.285, 5.907, 11.055], [3.366, 1.736, 6.139], [7.773, 1.135, 8.351], [0.888, 9.844, 7.44], [2.684, 7.231, 11.589], [8.456, 7.984, 7.018], [6.737, 3.186, 5.541], [2.357, 6.035, 12.686], [7.912, 0.106, 9.665], [1.851, 8.677, 5.256], [4.431, 2.912, 19.968], [4.598, 2.215, 23.546], [10.2, 4.934, 20.4], [5.291, 3.51, 16.292], [1.17, 0.556, 19.765], [2.847, 1.067, 23.97], [5.548, 1.459, 16.448], [8.202, 4.073, 19.04], [2.845, 10.133, 22.442], [6.35, 10.131, 22.44], [6.168, 1.851, 19.752], [4.598, 3.468, 21.964], [4.269, 3.5, 18.148], [6.35, 8.758, 23.911], [9.848, 8.757, 23.922], [8.109, 8.72, 21.959], [4.952, 4.19, 14.544], [2.846, 6.319, 23.971], [7.674, 9.628, 17.944], [4.598, 0.744, 22.155], [9.845, 4.877, 22.446], [8.097, 5.996, 22.151], [6.349, 1.066, 23.969], [4.687, 9.934, 18.135], [8.158, 8.977, 19.736], [4.597, 7.466, 23.542], [4.252, 5.718, 18.776], [1.09, 8.72, 21.959], [8.1, 3.47, 21.962], [0.713, 4.005, 17.629], [6.378, 9.798, 20.324], [7.274, 3.471, 15.848], [1.097, 0.747, 22.153], [2.844, 4.879, 22.449], [4.596, 5.993, 22.156], [8.83, 3.526, 17.019], [2.928, 4.668, 20.236], [6.349, 3.508, 23.917], [2.491, 2.12, 19.912], [8.1, 0.747, 22.15], [5.778, 4.728, 20.049], [2.818, 5.582, 17.334], [1.096, 3.468, 21.966], [2.843, 8.759, 23.91], [6.347, 6.318, 23.969], [8.1, 2.214, 23.544], [6.347, 4.88, 22.446], [7.282, 5.823, 18.616], [4.599, 8.718, 21.959], [1.285, 5.514, 15.264], [3.248, 7.32, 19.438], [6.328, 0.576, 18.051], [5.761, 7.246, 19.095], [8.524, 7.14, 19.404], [9.91, 2.438, 15.72], [8.099, 7.466, 23.542], [10.266, 2.17, 19.951], [9.843, 3.506, 23.92], [8.229, 2.411, 19.972], [1.139, 1.667, 16.174], [1.094, 7.467, 23.543], [1.605, 0.126, 15.162], [9.844, 6.314, 23.971], [9.848, 10.128, 22.444], [9.847, 1.063, 23.971], [1.095, 5.994, 22.155], [4.516, 8.792, 19.742], [8.173, 1.789, 18.066], [3.92, 0.686, 12.936], [1.074, 3.779, 19.744], [2.847, 3.508, 23.922], [1.097, 2.213, 23.548], [8.474, 5.545, 16.982], [3.489, 3.303, 12.642], [5.547, 9.09, 9.305], [0.331, 8.692, 16.005], [0.817, 7.358, 19.651], [5.736, 5.387, 17.246], [8.017, 2.763, 13.223], [9.838, 10.036, 20.277], [7.874, 5.264, 12.378], [0.113, 3.013, 10.647], [5.767, 8.171, 13.988], [2.789, 9.963, 20.333], [4.16, 10.032, 15.119], [7.006, 6.086, 14.769]]}, "structure_after_r2SCAN": {"cell_angstrom": [10.5, 10.5, 29.0], "elements": "O Si Si O O Si Si O O Si O O Si O O O O O Si O O O O O O O O O Si O O Si O O O Si Si O O O Si O O O Si O O Si O O Si Si Si O Si O O O O Si O O Si Si Si O Si Si O O O O Hf Hf O Hf Hf O O O Hf Hf O O O O O O O O O O Hf O O O Hf Hf Hf O O O O O O Hf O Hf O O O O O O O O O Hf Hf Hf O O O Hf O O O Hf O O Hf Hf Hf O O Hf O O Hf O O Hf O Hf O Ba Tl Tl Tl O Ba O O Tl O O Ba Ba", "tags": "10001011111010010011000010101010111011110000100001011100011010100010011012111211221212221212222112122111222112121122222121111112121121222211112211111111111111", "positions_angstrom": [[0.049, 7.138, 13.51], [2.773, 7.508, 5.91], [5.548, 6.995, 6.714], [3.584, 1.217, 7.655], [4.242, 0.621, 10.213], [3.217, 6.475, 8.42], [9.909, 6.642, 9.702], [6.13, 2.11, 11.512], [2.104, 2.212, 9.758], [5.584, 8.402, 12.225], [7.484, 2.585, 9.105], [2.497, 7.604, 7.509], [5.188, 0.828, 11.619], [8.548, 8.969, 5.752], [0.393, 4.509, 6.488], [9.285, 8.852, 11.607], [6.854, 7.806, 7.226], [10.115, 5.268, 8.851], [3.522, 1.781, 9.263], [3.986, 8.28, 11.915], [9.142, 8.653, 8.322], [6.147, 5.694, 5.952], [2.276, 0.732, 5.522], [8.913, 0.657, 7.289], [0.714, 4.307, 13.036], [10.33, 0.14, 5.145], [2.812, 3.492, 15.519], [8.212, 4.478, 7.196], [2.176, 4.848, 16.225], [4.796, 1.503, 5.372], [8.276, 6.696, 9.809], [2.027, 4.667, 6.442], [2.996, 6.743, 10.02], [1.421, 0.892, 17.462], [4.554, 3.006, 9.666], [0.05, 9.358, 8.743], [6.076, 3.478, 9.322], [6.001, 9.863, 11.601], [6.235, 7.242, 11.285], [1.46, 8.437, 11.685], [6.69, 4.342, 6.653], [7.545, 0.778, 5.028], [4.416, 7.71, 5.758], [2.776, 3.269, 6.032], [9.071, 10.379, 10.872], [5.593, 3.934, 7.795], [2.401, 5.958, 5.474], [9.656, 5.201, 7.304], [9.346, 6.672, 6.693], [9.085, 0.964, 11.978], [8.824, 0.057, 5.757], [1.081, 5.756, 13.523], [10.488, 7.824, 12.015], [10.409, 10.45, 9.881], [1.202, 10.078, 5.85], [2.55, 5.073, 7.93], [4.798, 6.534, 8.074], [0.493, 7.842, 9.294], [10.406, 6.405, 11.204], [6.364, 1.635, 5.786], [6.425, 4.812, 10.167], [6.475, 1.238, 7.368], [7.257, 6.01, 10.923], [3.366, 1.736, 6.139], [7.773, 1.135, 8.351], [0.888, 9.844, 7.44], [2.714, 7.404, 11.512], [8.456, 7.984, 7.018], [6.737, 3.186, 5.541], [2.437, 6.232, 12.626], [7.896, 0.109, 9.642], [1.851, 8.677, 5.256], [4.772, 3.161, 19.601], [4.956, 2.519, 23.145], [10.574, 5.252, 19.988], [5.654, 3.77, 15.966], [1.524, 0.824, 19.374], [3.204, 1.371, 23.57], [5.907, 1.716, 16.111], [8.526, 4.27, 18.732], [3.202, 10.437, 22.042], [6.708, 10.435, 22.04], [6.503, 2.121, 19.375], [4.955, 3.772, 21.564], [4.62, 3.766, 17.793], [6.707, 9.062, 23.51], [10.206, 9.061, 23.522], [8.466, 9.024, 21.559], [5.324, 4.372, 14.198], [3.203, 6.623, 23.571], [8.029, 9.844, 17.517], [4.955, 1.048, 21.755], [10.203, 5.181, 22.046], [8.455, 6.3, 21.751], [6.706, 1.37, 23.568], [5.05, 10.159, 17.725], [8.509, 9.238, 19.335], [4.955, 7.77, 23.142], [4.617, 5.997, 18.433], [1.447, 9.024, 21.559], [8.458, 3.774, 21.562], [1.063, 4.169, 17.302], [6.746, 10.108, 19.908], [7.623, 3.752, 15.591], [1.454, 1.051, 21.753], [3.202, 5.183, 22.049], [4.954, 6.297, 21.756], [9.186, 3.76, 16.739], [3.298, 4.95, 19.862], [6.707, 3.812, 23.517], [2.844, 2.393, 19.554], [8.457, 1.051, 21.75], [6.144, 5.01, 19.69], [3.166, 5.812, 17.008], [1.454, 3.772, 21.566], [3.201, 9.063, 23.51], [6.705, 6.622, 23.569], [8.457, 2.518, 23.144], [6.705, 5.184, 22.046], [7.648, 6.053, 18.319], [4.956, 9.022, 21.559], [1.44, 5.774, 15.117], [3.593, 7.616, 19.01], [6.696, 0.817, 17.689], [6.136, 7.522, 18.793], [8.887, 7.4, 19.072], [10.16, 2.605, 15.416], [8.457, 7.77, 23.142], [10.632, 2.449, 19.604], [10.201, 3.81, 23.52], [8.583, 2.594, 19.648], [1.442, 1.969, 15.79], [1.452, 7.771, 23.143], [1.806, 0.429, 14.759], [10.202, 6.618, 23.571], [10.205, 10.432, 22.044], [10.205, 1.367, 23.571], [1.453, 6.298, 21.755], [4.864, 9.06, 19.362], [8.545, 1.98, 17.753], [4.248, 0.962, 12.907], [1.435, 4.047, 19.398], [3.205, 3.812, 23.521], [1.454, 2.517, 23.148], [8.876, 5.782, 16.726], [3.627, 3.525, 12.527], [5.316, 9.263, 9.065], [0.101, 9.355, 15.577], [1.123, 7.597, 19.131], [6.099, 5.676, 16.916], [8.037, 2.94, 13.049], [10.167, 10.337, 19.865], [7.917, 5.451, 12.246], [0.124, 3.026, 10.645], [5.868, 8.333, 13.782], [3.166, 10.263, 19.937], [4.316, 10.136, 15.026], [7.428, 6.445, 14.57]]}, "run_times": ["melt and quench of 2 cells with the learned potential PET-MAD, 64 runs (158 atoms): 1,939 to 5,186 s each on 4 vCPUs (AMD EPYC, Intel Xeon).", "r²SCAN relaxation, 123 runs (158 atoms): 122 to 1,612 s each on 16 vCPUs (AMD EPYC, Intel Xeon).", "HSE06 single point, 4 runs (158 atoms): 371 to 1,193 s each on 16 vCPUs (AMD EPYC, Intel Xeon)."]}